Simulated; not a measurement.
{"formula": "K3NaVCl6", "space_group": "R-3c", "property": "a calculation that gave no result", "of": {"calculation": "magnetocrystalline anisotropy", "settings": {"functional": "r2SCAN", "self-consistent": false}}, "method": {"name": "magnetocrystalline anisotropy, for the crystal as relaxed in r²SCAN+U+rVV10 (U = 1 eV on V)", "program": "dft"}, "notes": ["The remaining notes are on the crystal's structure and ground state.", "In our tests on five chlorides and bromides, the gap in r²SCAN with a U was up to 1.5 eV too narrow.", "r²SCAN+U+rVV10 can choose the wrong magnetic order, or give one to a crystal that really has none."], "structure": {"cell": {"a": 11.872, "c": 13.723}, "sites": [["K", "18e", 0.3786, 0, 0.25], ["Na", "6a", 0, 0, 0.25], ["V", "6b", 0, 0, 0], ["Cl", "36f", 0.028, 0.1819, 0.391]], "relaxed_in": "r²SCAN+U+rVV10 (U = 1 eV on V)", "starting_structure": "a guess, made by putting other elements into another crystal's structure, and relaxing or resizing it with learned potentials"}, "ground_state": {"method": "r²SCAN+U+rVV10", "program": "dft", "energy_above_hull_meV_per_atom": 0, "magnetic_order": "antiferromagnetic"}, "notes_on_the_results": {"notes": ["The anisotropy is not settled, since the spins' response to spin–orbit coupling comes out unstable in second variation. Self-consistent runs, which don't need that response, weren't made. An unstable response may be the method's fault, or the calculated collinear order may be no minimum."]}, "run_times": {"this_calculation": ["r²SCAN single point with force-theorem magnetic anisotropy, stopped by an error, 3 runs (22 atoms, 3×3×3 k-mesh, spin-polarised): 39 s to 2.0 min each on 16 vCPUs, summing to 3.6 min.", "r²SCAN single point (22 atoms, 3×3×3 k-mesh, spin-polarised): 25 s on 16 vCPUs (Intel Xeon).", "pymatgen, Ewald sums of magnetic dipoles: 1 s on 4 vCPUs (AMD EPYC).", "Together these used 65 vCPU-minutes."]}}